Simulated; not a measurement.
{"film": "amorphous In–Ga oxide (In:Ga = 3:1)", "defect": "one Cl in place of an O", "series": "Cl atoms in place of O in amorphous In–Ga oxide (In:Ga = 3:1), from site to site", "method": "Plane-wave PAW DFT in our DFT code, at the one k-point (¼, ¼, ¼) and at the film's own fixed lattice. r²SCAN found the structures, with the middle of a smooth cutoff at 330 eV in the searches and then at 540 eV. HSE06, DD-PBE0 and HISS are single points at those structures, at 510 eV. DD-PBE0 has 1/ε∞ = 0.255 of exact exchange, by the film's calculated ε∞, and HISS is a double range-separated hybrid. An even number of electrons was relaxed without spin, and then tested for a lower magnetic state in r²SCAN, but not in the hybrids. \"HSE06, relaxed\" is no single point, but has each structure converged again in HSE06. At each charge DFT relaxed starting structures about the site. Where a first round of those gave a form of the wanted sort, with an even number of electrons, a learned potential proposed more. The lowest form of that sort was taken, which needn't be the lowest in the cell. Where hops were searched, it then settled, step by step, into any lower minimum that it reaches with its charge kept, either over less than 0.2 eV or, if that minimum is no hop away, by a way no higher than its lowest hop. The film wasn't annealed about it. At +1 it's the ion Cl⁻ at the chosen O's site, or within 2.5 Å of it. At −1, r²SCAN searched for a form that traps two further electrons on metals, of which one lies within 4.2 Å of that site or of the ion. Where there is none, or the level (+1/−1) lies over the conduction edge, it's a shallow donor as far as this search shows, and any such trap is at most metastable. Its starts had the ion at or beside its site, so that form and level are for an ion that has had no time to diffuse away. Parting into a neutral vacancy and a distant ion is often lower, and is estimated apart, where both were calculated. That adds the vacancy's formation energy to that of the added ion that is its cell's lowest in r²SCAN, with no interaction or barrier. Charge 0 wasn't searched, since all three traps of one electron that we tested gave it to the band in a larger cell. A formation energy has the Fermi level at the same method's conduction edge, counts Cl from ½Cl₂ and O from ½O₂ at rest, and has Kumagai and Oba's correction for a charge's images. A level (q/q′) is the Fermi level at which those charges' lowest forms tie. Unless they say otherwise, levels are counted from the same method's conduction edge in the perfect cell, with its atoms at rest, so a positive one is in the band. The valence edge is that cell's highest filled level, and a level under it means that the holes would rather be in the band. Two charges' forms may lie at different places, and what is calculated from both then includes the energy of that move. The edges are from a 2×2×2 mesh through Γ. Electrons that spread over more than a quarter of the atoms are the band's, and give no value. Atoms' charges and spins, lengths and harmonic wavenumbers are r²SCAN's, the last with all but the defect's own atoms held. A free energy adds the ideal gases, those atoms' modes and an O₂'s spin states, less the chosen O's three modes for each O of the film that those atoms include or replace, and no other change in the film's vibrations or edges. To see whether the glass itself had relaxed, each of r²SCAN's forms was undone and relaxed, which can miss a gain. A form one hop away wasn't, and may include one. It's the end of a hop that was recorded, and others may end lower. In, Ga and Zn count as bonded to O, F or N within 2.65, 2.35 and 2.5 Å, and to Cl within 0.35 more. Two anions are bonded within 2.1 Å, or 2.3 with Cl. A metal's count of O leaves out an added O₂. Its bond to O is broken or made if it passes that length by 0.15 Å on both sides. Coordinates are in Å from the middle of the defect's anions, or from the O that has most of a lone hole, as are a form's distances to the chosen site and to other forms. The film's change leaves out any atom that is added or taken out, with its bonds.", "film's_making": "The film is modelled by 8 cubic, periodic and stoichiometric cells of 180 atoms, with no surface and no hydrogen of their own. A learned potential cooled each from a melt, at 10 K/ps from 1,900 to 700 K, at no pressure. r²SCAN relaxed the cells to zero pressure, though a cube keeps a shear stress of about 1 GPa, and aged them: it put a vacancy (neutral, and +2) or a proton at each O, or a hydride beside each metal atom, relaxed, undid that and relaxed again, and kept any form that was over 0.04 eV lower with no O–O or metal–metal bond. A wider search can still find lower ones. A sputtered or ALD film isn't made so, and its structure may differ.", "known_errors": "At 30 sites of ten such defects in three compositions, r²SCAN's search was repeated with up to twice the starts and other random shakes. Of their 55 forms, 51 kept their energy within 0.05 eV. The other four differed by 0.3 to 0.5 eV (20 to 35% of r²SCAN's mean gap), two each way, so a search can miss a lower form. The two that fell were among the five traps beside F or Cl, so the level (+1/−1) may well be too high, there by 0.15 eV. In cells four times as large, relaxed again in r²SCAN at the lower cutoff and with no new search, 55 formation energies moved by 0.13 eV, and 39 levels by 0.12 (root mean squares; both about 9% of that gap). Those of charged added O, of two holes and of two trapped electrons moved by up to 0.5. At the same structures, 16 r²SCAN levels differed in VASP by 0.04 eV, and 47 formation energies by 0.08 (root mean squares; 3 and 6% of that gap). At 15 sites this defect's formation energy at +1 was higher there, by 0.13 eV (9%) on average, for a reason that we haven't traced. From each method's conduction edge, 27 two-electron levels of added O, and of N, F or Cl in an O's place, lay on average 0.60 eV higher in r²SCAN than in the RPA with G₀W₀'s edge, and 0.42 higher in HSE06 (20 and 14% of G₀W₀'s gap). DD-PBE0's and HISS's differed from the RPA's by 2 and 4% of it (root mean squares).", "lab_check": "No energy or level of this defect in an amorphous film was compared with a measurement, so those and their trends with composition are unchecked. In crystals, the enthalpies of making ZnCl₂, GaCl₃ and InCl₃ from their metals' oxides and Cl₂, with O₂ given off, were compared with measured ones, at 298 K and with r²SCAN's harmonic modes. HSE06's were 0.06 eV off for each Cl (a root mean square; 25% of these small enthalpies), within our bar of 0.2 eV, r²SCAN's 28%, DD-PBE0's 24% and HISS's 9%. HSE06's changes between metals were off by 12% of the measured changes, within our bar of 50%. None has dispersion, which would lower these open crystals, so errors may cancel there. HSE06's gap of amorphous InGaZnO₄ is 21% under measured ones, and DD-PBE0's and HISS's are 8 to 9% over.", "cell": {"atoms": "In54 Ga18 O108", "side_Å": 13.27, "film's_density_g/cm³": 6.51}, "site": "cell 1, site 102 (In2Ga2), an O that was chosen at random, apart from its cell's others", "that_O_in_the_perfect_film": {"its_metals_(and_how_many_O_each_has)": "Ga at 1.89 Å (4 O), Ga at 1.98 Å (5 O), In at 2.15 Å (6 O), In at 2.45 Å (6 O)", "Bader_charge_e": -1.32, "electron's_potential_energy_over_the_mean_at_O_eV": -0.24, "atoms_within_3.5_Å_of_it_xyz": "O 0.00 0.00 0.00; Ga 0.84 -0.52 1.62; Ga -0.37 -1.21 -1.52; In -2.02 0.69 0.26; In 0.52 1.85 -1.53; O -0.07 0.21 -2.73; O -2.30 -0.83 -1.26; O 1.59 2.27 0.31; O 2.65 -0.49 1.17; O -1.32 2.56 -0.74; O -0.58 -2.86 -0.58; O -0.06 -1.96 2.24; O 2.02 -2.00 -1.42; O 0.95 0.64 3.05; O -1.97 1.84 1.97; O -2.86 -0.96 1.55; Ga 3.11 1.26 0.62"}, "cell's_gap_eV": {"r²SCAN": 1.26, "HSE06": 2.26, "DD-PBE0": 3.0, "HISS": 3.22, "HSE06, relaxed": 2.33}, "calculated_static_permittivity_in_the_correction": 15.0, "charges": [{"charge": "+1", "starting_structures": "35, of which 1 went to another place or bonding", "it_is": "a chloride ion", "its_anions": [{"atom": "Cl", "its_metals_(and_how_many_O_each_has)": "Ga at 2.46 Å (4 O), In at 2.51 Å (5 O), Ga at 2.59 Å (4 O), In at 2.70 Å (5 O)", "Bader_charge_e": -0.65}], "from_the_chosen_site_Å": 0.26, "film's_change": {"furthest_move": "In by 1.11 Å", "move_over_0.5_Å": "1 In, 1 Ga and 4 O", "bonds_broken": "4 In–O", "bonds_made": "3 In–O and 1 Ga–O"}, "atoms_within_3.5_Å_xyz": "Cl 0.00 0.00 0.00; Ga -0.84 -1.30 -1.91; In -2.40 0.75 0.15; Ga 1.09 -1.09 2.09; In 0.21 1.99 -1.82; O 1.31 2.43 0.12; O 2.61 -0.38 1.17; O -0.51 -1.91 2.11; O -0.38 0.21 -2.93; O -1.00 -2.74 -0.76; O 1.86 -1.80 -1.58; O -2.63 -0.71 -1.43; O -1.61 2.56 -0.89; Ga 2.80 1.39 0.52; O -2.17 1.87 1.84; O 0.89 0.31 3.30", "its_own_atoms'_wavenumbers_cm⁻¹": [288, 242, 196], "formation_energy_eV": {"r²SCAN": 1.68, "HSE06": 1.86, "DD-PBE0": 2.17, "HISS": 2.32, "HSE06, relaxed": 1.91}, "of_which_the_images'_correction_in_r²SCAN_eV": 0.05, "to_add_for_a_free_energy_eV": {"against": "1 bar of Cl₂ and 0.2 bar of O₂"}}, {"charge": "−1", "starting_structures": "55, of which 36 shared their charge with a band, or had no bond to hold it", "it_is": "a chloride ion, with two electrons trapped near it", "its_anions": [{"atom": "Cl", "its_metals_(and_how_many_O_each_has)": "Ga at 2.31 Å (2 O), In at 2.51 Å (5 O)", "Bader_charge_e": -0.65}], "trapped_electrons": {"of_the_highest_filled_level": "Ga with 2 O has 24% (and gains 0.80 e), In with 5 O has 12% (and gains 0.37 e)", "closest_of_those_metals": "Ga–In at 2.69 Å, against 5.17 in the perfect film"}, "from_the_chosen_site_Å": 2.88, "film's_change": {"furthest_move": "O by 2.86 Å", "move_over_0.5_Å": "13 O, 2 Ga and 5 In", "bonds_broken": "9 In–O and 3 Ga–O", "bonds_made": "11 In–O and 3 Ga–O"}, "atoms_within_3.5_Å_xyz": "Cl 0.00 0.00 0.00; Ga -2.21 0.61 0.33; In 0.68 -2.33 -0.63; O -1.80 0.89 2.20; O 1.32 0.98 -2.50; O -1.81 2.36 -0.48; In 0.34 1.44 2.71; O 0.91 2.70 1.21; O 0.57 -0.62 3.00; O 2.46 -1.32 -1.46; Ga 2.78 0.51 -1.53; O -0.53 -2.08 -2.40; O 1.86 -2.55 1.20; Ga -1.48 -0.93 2.95; O -2.66 -1.55 1.59", "its_own_atoms'_wavenumbers_cm⁻¹": [298, 188, 147], "trapped_electrons'_Kohn–Sham_level_from_the_conduction_edge_eV": {"r²SCAN": -0.47, "HSE06": -1.04, "DD-PBE0": -1.74, "HISS": -1.63, "HSE06, relaxed": -1.12}, "formation_energy_eV": {"r²SCAN": 5.33, "HSE06": 5.31, "DD-PBE0": 4.98, "HISS": 5.25, "HSE06, relaxed": 5.26}, "of_which_the_images'_correction_in_r²SCAN_eV": 0.03, "to_add_for_a_free_energy_eV": {"against": "1 bar of Cl₂ and 0.2 bar of O₂"}}], "between_the_charges'_forms_in_r²SCAN_Å": {"+1 and −1": 2.6}, "levels_from_the_conduction_edge_eV": {"(+1/−1)": {"r²SCAN": 1.82, "HSE06": 1.72, "DD-PBE0": 1.41, "HISS": 1.46, "HSE06, relaxed": 1.67}}, "stablest_of_these_charges_at_the_conduction_edge,_before_any_hop": {"r²SCAN": "+1", "HSE06": "+1", "DD-PBE0": "+1", "HISS": "+1", "HSE06, relaxed": "+1"}, "those_methods_agree_on_it": true, "formation_energy_of_this_site's_bare_vacancy,_before_any_settling_elsewhere,_by_charge_eV": {"+2": {"r²SCAN": 2.27, "HSE06": 2.32, "DD-PBE0": 2.99, "HISS": 3.45, "HSE06, relaxed": 2.37}, "0": {"r²SCAN": 4.15, "HSE06": 3.97, "DD-PBE0": 4.0, "HISS": 4.45, "HSE06, relaxed": 3.96}}, "energy_of_filling_it_from_½Cl₂,_with_electrons_at_the_conduction_edge_eV": {"from charge 0 to +1": {"r²SCAN": -2.47, "HSE06": -2.11, "DD-PBE0": -1.82, "HISS": -2.13, "HSE06, relaxed": -2.05}, "from charge +2 to +1": {"r²SCAN": -0.59, "HSE06": -0.47, "DD-PBE0": -0.82, "HISS": -1.13, "HSE06, relaxed": -0.46}}, "if_it_parts_into_that_vacancy_and_a_distant_ion": {"added_ions_compared_in_this_cell": 1, "formation_energy_of_the_lowest_at_−1_eV": {"r²SCAN": -0.09, "HSE06": 0.11, "DD-PBE0": -0.24, "HISS": -0.42, "HSE06, relaxed": 0.07}, "its_sum_with_the_neutral_vacancy's_eV": {"r²SCAN": 4.07, "HSE06": 4.07, "DD-PBE0": 3.76, "HISS": 4.03, "HSE06, relaxed": 4.03}, "that_sum_over_the_searched_form_at_−1_eV": {"r²SCAN": -1.26, "HSE06": -1.23, "DD-PBE0": -1.23, "HISS": -1.22, "HSE06, relaxed": -1.23}, "level_(+1/−1)_with_that_sum,_from_the_conduction_edge_eV": {"r²SCAN": 1.19, "HSE06": 1.11, "DD-PBE0": 0.79, "HISS": 0.85, "HSE06, relaxed": 1.06}, "note": "The bare vacancy is shallow in r²SCAN, so the band may take its electrons."}, "notes": ["At charge +1, this is the form into which it settled while its hops were searched, 0.14 eV under the first search's lowest in r²SCAN. ", "At charge −1, in r²SCAN, the highest filled level lies within 0.55 eV of the conduction edge, so in a larger cell the band may take its electrons.", "At charge −1 the ion lies 2.9 Å from its site, so that form may be better seen as an added ion near a neutral vacancy.", "At charge +1, the film doesn't go back once the defect is undone, but in r²SCAN stays 0.30 eV over where it began.", "At charge −1, the film doesn't go back once the defect is undone, but in r²SCAN stays 1.12 eV over where it began.", "In r²SCAN, HSE06, DD-PBE0, HISS and relaxed HSE06 it's a shallow donor here, unless the ion can leave its site behind, and this form at −1 is at most metastable."], "note_on_the_runs": "A run of rough relaxations has up to four, with the time of all and the steps of the longest.", "run_times": ["rough r²SCAN relaxations of a search, in our DFT code, 49 runs (180 atoms): 138 to 3,515 s each on 4 vCPUs (AMD EPYC, Intel Xeon).", "relaxations with a learned potential, and not DFT (180 atoms): 6 s on one shared H100.", "r²SCAN relaxation and single point, in our DFT code, 5 runs (180 atoms): 184 to 624 s each on 8 vCPUs (AMD EPYC, Intel Xeon).", "single points in HSE06, DD-PBE0, HISS, with the search for lower states, in our DFT code, 3 runs (180 atoms): 40 to 55 s each on one H100.", "HSE06 relaxation and single point, in our DFT code, 3 runs (180 atoms): 23 to 37 s each on one H100.", "r²SCAN force constants by finite differences, in our DFT code, 4 runs (180 atoms): 236 to 821 s each on 8 vCPUs (AMD EPYC, Intel Xeon).", "the molecule Cl₂ in each method, with its modes, in our DFT code (2 atoms): 215 s on 8 vCPUs (AMD EPYC 9755).", "the molecule O₂ in each method, in our DFT code (2 atoms): 43 s on one H200.", "rough r²SCAN relaxations of a search, in our DFT code (180 atoms): 10 s on one H200.", "r²SCAN relaxation and single point, in our DFT code (180 atoms): 19 s on one H200.", "single points in HSE06, DD-PBE0, HISS, with the search for lower states, in our DFT code (180 atoms): 48 s on one H200.", "HSE06 relaxation and single point, in our DFT code (180 atoms): 31 s on one H200.", "single points in r²SCAN, HSE06, DD-PBE0, HISS, with the search for lower states, in our DFT code (180 atoms): 139 s on one H200.", "single points in HSE06, with the search for lower states, in our DFT code (180 atoms): 42 s on one H200."]}